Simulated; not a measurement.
{"formula": "K2PbVCl6", "space_group": "P-1", "property": "Bader charges", "method": {"name": "r²SCAN+U+rVV10 (U = 1 eV on V), with Bader's analysis of the density", "program": "our DFT code", "known_error": "In our tests on over 100 crystals, our DFT code's and VASP's mean charges of an element differed by 0.01 e in the median, and by about 0.3 e at most, in perchlorates, where our DFT code's match a calculation with all the electrons."}, "notes": ["A Bader charge is not an oxidation state: in a salt it's usually smaller, and in an alloy it also counts how the atoms share the space.", "Our own script averages the atoms' charges, and gives any maximum of the density on a bond between two like atoms of a non-metal or metalloid to those atoms.", "The values leave out spin–orbit coupling.", "The remaining notes are on the crystal's structure and ground state.", "In our tests on five chlorides and bromides, the gap in r²SCAN with a U was up to 1.5 eV too narrow.", "With spin–orbit coupling a gap in r²SCAN+U+rVV10 is usually too narrow, so it needn't be nearer the real one than the gap without.", "r²SCAN+U+rVV10 can choose the wrong magnetic order, or give one to a crystal that really has none."], "caution": "The crystal's structure or ground state is in some doubt; see the notes after the results.", "structure": {"cell": {"a": 7.16, "b": 7.231, "c": 7.327, "alpha": 90.58, "beta": 118.34, "gamma": 119.2}, "sites": [["K", "2i", 0.4952, 0.2552, 0.7267], ["Pb", "1a", 0, 0, 0], ["V", "1g", 0, 0.5, 0.5], ["Cl", "2i", 0.0206, 0.8087, 0.3422], ["Cl", "2i", 0.0804, 0.7062, 0.8333], ["Cl", "2i", 0.4699, 0.6807, 0.6852]], "relaxed_in": "r²SCAN+U+rVV10 (U = 1 eV on V)", "starting_structure": "a calculated one from the Alexandria database"}, "values": {"mean_charges_e": {"K": 0.88, "Pb": 1.34, "V": 1.46, "Cl": -0.76}, "mean_basin_volumes_Å3": {"K": 22.7, "Pb": 23.5, "V": 11.4, "Cl": 32.6}}, "ground_state": {"method": "r²SCAN+U+rVV10", "program": "our DFT code", "energy_above_hull_meV_per_atom": 47, "magnetic_order": "antiferromagnetic", "kind_of_order_is_decided_in_this_method": false}, "notes_on_the_results": {"notes": ["The remaining notes are on the crystal's structure and ground state.", "The magnetic order is undecided, since the lowest states are too close to rank with confidence. The spins lie 7.2 Å or more apart and hardly couple, so they would be paramagnetic at all but the lowest temperatures.", "The gap depends on the order: in r²SCAN+U+rVV10 and on the same k-points, another state, with a net moment of 3.0 μB per formula unit, has a gap that is 0.19 eV narrower."]}, "run_times": {"this_property": ["Our DFT code, r²SCAN+U+rVV10 single point with Bader charges (20 atoms, 72 k-points, spin-polarised): 89 s on 16 vCPUs (Intel Xeon)."]}}